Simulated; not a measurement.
{"material": "amorphous Si₈₈Al₁₂ oxynitride with 11% N", "family": "silicate glasses and oxynitrides", "design": {"base": "Si", "second": "Al", "second_percent": 12, "third": null, "third_percent": 0, "fourth": null, "fourth_percent": 0, "nitrogen": 11}, "nominal_atomic_percent": {"Al": 4.23, "N": 7.13, "O": 57.65, "Si": 31.0}, "method": "One cell of this glass, which learned potentials quenched from the melt and DFT then relaxed. One cell's values scatter about the glass's. Springs kept the hot anions from pairing. So fast a quench leaves more disorder than a real glass has, and the composition may really crystallise or unmix. VASP then calculated the cells in r²SCAN+rVV10 at one k-point, without spin. A cell counts as relaxed if no force is over 0.15 eV/Å. A learned potential proposes how the ions follow a strain or a field, and directions in which it slides are pinned. That can leave one cell's modulus a fifth too high. The moduli are Voigt's averages, an upper bound. Neighbours are counted within 1.32 times the cation's usual distance to its three nearest anions, and their means are over the cations. The mean bond length averages each kind of bond's median. The formation energy is from the elements' crystals and molecules, whose runs had their own cutoff and k-meshes, with no correction. The electrons' responses are plain r²SCAN's. The spectrum is of independent electrons on a finer mesh, with the empty bands raised by HSE06's shift. Tauc's line is fitted where α is 30,000 to 200,000 per cm, and no gap is given where it ends well below the cells' lowest transitions. The index is at 633 nm, from ε∞ in a finite field, with that spectrum's dispersion.", "check_against_measurements": {"summary": "Against measurements on dense films and bulk glasses of oxides and oxynitrides, this method's mean error, and its root-mean-square error in a change, were: density 1% low and 5% (45 cases); Young's modulus 18% low and 21% (29 cases); index 1% high and 3% (34 cases); dielectric constant κ 3% low and 37% (76 cases); Tauc gap 13% low and 23% (31 cases, and 1 with no value). Over amorphous materials of all sorts, they were 1% high and 2% for 50 bond lengths, and 1% high and 13% for 53 coordination numbers. No formation energy or thermal conductivity was compared.", "properties": {"density": {"bar": "met", "least_change_taken_as_resolved": "12%"}, "Young's modulus": {"bar": "missed, with an error in a change of 21% (23% among films), against a bar of 11% and 64% for predicting no change", "least_change_taken_as_resolved": "26%"}, "refractive index": {"bar": "missed, with an error in a change of 4.1% among films, against a bar of 3.5% and 19% for predicting no change", "least_change_taken_as_resolved": "7%"}, "dielectric constant κ": {"bar": "missed, with an error in a change of 37% (45% among films), against a bar of 15% and 90% for predicting no change", "least_change_taken_as_resolved": "57%"}, "Tauc gap": {"bar": "missed, with an error in a change of 23%, against a bar of 9% and 39% for predicting no change", "least_change_taken_as_resolved": "26%"}, "mean bond length": {"bar": "missed, with an error in a change of 2.7% among films, against a bar of 2% and 22% for predicting no change", "least_change_taken_as_resolved": "4%"}, "mean coordination number": {"bar": "missed, with an error in a change of 13% (15% among films), against a bar of 10% and 69% for predicting no change", "least_change_taken_as_resolved": "17%"}}}, "atoms_in_the_cell": {"Al": 3, "N": 7, "O": 56, "Si": 31}, "density_g_per_cm3": 2.467, "youngs_modulus_gpa": 86.211, "mean_coordination": 4.029, "mean_bond_length_angstrom": 1.661, "formation_energy_ev_per_atom": -2.704, "bulk_modulus_gpa": 54.782, "shear_modulus_gpa": 34.827, "failures": [], "structure_from_the_learned_potential": {"cubic_cell_side_angstrom": 10.959, "positions_angstrom": {"Al": [[2.437, 1.262, 4.107], [1.135, 9.63, 0.985], [3.743, 0.38, 1.978]], "N": [[5.372, 10.58, 1.173], [1.22, 1.381, 8.214], [1.904, 9.957, 8.033], [9.809, 8.999, 4.867], [4.161, 0.893, 7.483], [7.908, 9.181, 0.69], [5.576, 8.246, 7.213]], "O": [[7.952, 6.756, 0.417], [2.649, 4.012, 1.662], [4.561, 6.286, 8.876], [4.867, 3.91, 7.941], [8.233, 5.224, 4.155], [0.485, 5.558, 10.648], [5.786, 1.672, 9.588], [2.979, 7.617, 7.209], [6.562, 2.158, 3.617], [0.464, 3.193, 6.357], [2.351, 8.067, 4.726], [1.349, 5.456, 5.374], [8.87, 0.572, 5.796], [0.318, 7.128, 3.595], [2.96, 10.397, 3.381], [2.062, 2.985, 4.329], [8.662, 3.114, 2.604], [4.552, 5.836, 6.261], [6.458, 2.657, 0.999], [4.805, 4.067, 3.163], [6.621, 10.658, 8.093], [2.598, 4.581, 9.316], [6.383, 7.564, 2.419], [3.828, 8.16, 2.596], [7.862, 0.681, 1.853], [9.015, 9.131, 7.137], [8.607, 3.02, 5.375], [0.55, 10.612, 10.539], [4.154, 1.515, 3.524], [2.751, 5.885, 3.374], [6.784, 7.198, 5.068], [0.919, 7.946, 0.686], [9.832, 7.749, 9.926], [4.881, 4.057, 10.466], [1.323, 2.885, 10.882], [3.897, 1.905, 0.596], [9.068, 7.801, 2.671], [2.097, 0.556, 5.658], [0.433, 7.848, 6.823], [7.12, 9.749, 5.345], [0.185, 9.647, 2.483], [4.846, 8.027, 0.291], [7.235, 8.331, 9.222], [2.971, 10.087, 0.664], [1.359, 7.532, 9.175], [4.785, 9.66, 9.478], [6.946, 4.958, 6.466], [9.47, 2.118, 7.742], [6.862, 1.96, 7.131], [10.629, 4.007, 3.993], [5.05, 3.242, 5.509], [0.09, 3.808, 8.838], [2.068, 1.344, 2.104], [4.516, 5.857, 1.496], [4.782, 9.049, 4.797], [9.097, 6.592, 6.248]], "Si": [[1.142, 4.246, 9.954], [4.424, 6.996, 7.407], [5.3, 2.548, 10.83], [8.673, 9.963, 5.738], [7.767, 5.996, 5.506], [7.018, 10.474, 1.182], [2.593, 0.529, 7.185], [9.9, 8.011, 6.297], [7.82, 7.732, 1.722], [3.65, 4.936, 2.485], [4.444, 9.568, 0.086], [2.393, 2.562, 1.076], [0.944, 3.906, 5.006], [4.914, 7.368, 1.744], [4.197, 4.73, 9.169], [7.389, 2.211, 2.242], [6.058, 9.219, 8.521], [1.66, 8.278, 7.792], [0.069, 2.592, 7.778], [8.297, 8.013, 10.36], [0.37, 7.165, 10.386], [9.041, 3.817, 4.042], [10.403, 8.489, 3.341], [1.058, 10.934, 9.089], [5.108, 2.737, 3.997], [6.074, 8.554, 5.601], [1.677, 6.637, 4.305], [3.441, 8.952, 3.941], [8.379, 1.929, 6.545], [5.708, 1.096, 8.002], [5.394, 4.451, 6.51]]}}, "structure_relaxed_by_dft": {"cubic_cell_side_angstrom": 10.941, "positions_angstrom": {"Al": [[2.42, 1.237, 4.083], [1.129, 9.626, 1.001], [3.737, 0.384, 1.963]], "N": [[5.364, 10.56, 1.168], [1.209, 1.382, 8.2], [1.886, 9.94, 8.028], [9.808, 8.985, 4.88], [4.14, 0.895, 7.467], [7.896, 9.153, 0.693], [5.576, 8.235, 7.19]], "O": [[7.948, 6.725, 0.417], [2.629, 4.008, 1.646], [4.562, 6.287, 8.861], [4.854, 3.907, 7.925], [8.218, 5.227, 4.133], [0.483, 5.547, 10.657], [5.771, 1.671, 9.567], [2.977, 7.614, 7.194], [6.556, 2.144, 3.618], [0.475, 3.166, 6.338], [2.347, 8.054, 4.723], [1.369, 5.437, 5.387], [8.871, 0.583, 5.789], [0.313, 7.105, 3.607], [2.942, 10.379, 3.363], [2.07, 2.967, 4.309], [8.655, 3.12, 2.592], [4.535, 5.83, 6.237], [6.452, 2.643, 1.001], [4.795, 4.044, 3.14], [6.616, 10.647, 8.076], [2.595, 4.578, 9.306], [6.366, 7.544, 2.414], [3.813, 8.145, 2.581], [7.861, 0.671, 1.863], [8.997, 9.121, 7.142], [8.598, 3.027, 5.36], [0.533, 10.585, 10.527], [4.145, 1.498, 3.505], [2.749, 5.871, 3.375], [6.771, 7.191, 5.04], [0.928, 7.937, 0.714], [9.827, 7.737, 9.916], [4.884, 4.06, 10.453], [1.308, 2.874, 10.848], [3.888, 1.908, 0.598], [9.046, 7.79, 2.683], [2.075, 0.535, 5.636], [0.429, 7.818, 6.841], [7.118, 9.746, 5.331], [0.176, 9.636, 2.493], [4.841, 8.01, 0.279], [7.228, 8.313, 9.204], [2.96, 10.072, 0.655], [1.381, 7.516, 9.187], [4.773, 9.64, 9.45], [6.929, 4.953, 6.449], [9.448, 2.129, 7.738], [6.845, 1.962, 7.106], [10.626, 4.018, 3.985], [5.03, 3.235, 5.495], [0.09, 3.834, 8.804], [2.051, 1.334, 2.093], [4.498, 5.841, 1.481], [4.776, 9.045, 4.775], [9.079, 6.575, 6.246]], "Si": [[1.135, 4.248, 9.939], [4.421, 6.99, 7.388], [5.295, 2.548, 10.811], [8.672, 9.954, 5.736], [7.753, 5.992, 5.489], [7.012, 10.451, 1.18], [2.577, 0.524, 7.162], [9.882, 7.995, 6.307], [7.807, 7.702, 1.723], [3.638, 4.922, 2.474], [4.433, 9.551, 0.078], [2.373, 2.555, 1.067], [0.96, 3.891, 4.997], [4.9, 7.351, 1.732], [4.194, 4.732, 9.158], [7.388, 2.204, 2.243], [6.054, 9.206, 8.5], [1.661, 8.26, 7.799], [0.068, 2.599, 7.766], [8.287, 7.991, 10.344], [0.38, 7.155, 10.392], [9.038, 3.825, 4.027], [10.384, 8.471, 3.351], [1.054, 10.924, 9.084], [5.096, 2.718, 3.987], [6.068, 8.55, 5.579], [1.677, 6.619, 4.312], [3.43, 8.939, 3.927], [8.366, 1.938, 6.533], [5.69, 1.1, 7.98], [5.378, 4.444, 6.493]]}}, "run_times": ["melt and quench on the learned potential PET-MAD-S 1.6 (with VASP's single points, to correct its pressure), 6 runs (97 to 102 atoms): 3,459 to 5,786 s each on 4 vCPUs (AMD EPYC, Intel Xeon).", "r²SCAN+rVV10 relaxation in VASP, 6 runs (97 to 102 atoms): 237 to 842 s each on 16 vCPUs (AMD EPYC, Intel Xeon).", "r²SCAN response to a field in VASP, 4 runs (97 to 102 atoms): 805 to 2,340 s each on 16 vCPUs (AMD EPYC, Intel Xeon).", "r²SCAN+rVV10 force constants in VASP, 4 runs (97 to 102 atoms): 470 to 1,044 s each on 16 vCPUs (AMD EPYC, Intel Xeon).", "r²SCAN+rVV10 elastic constants in VASP, 6 runs (97 to 102 atoms): 633 to 1,808 s each on 16 vCPUs (AMD EPYC, Intel Xeon).", "HSE06 levels in VASP, 4 runs (97 to 102 atoms): 151 to 177 s each on 16 vCPUs (AMD EPYC, Intel Xeon).", "r²SCAN optical spectrum in VASP, 4 runs (97 to 102 atoms): 413 to 809 s each on 16 vCPUs (AMD EPYC, Intel Xeon).", "r²SCAN response to a field in VASP (again, by damped steps, as the Born charges had missed their sum rule), 2 runs (102 atoms): 2,378 to 2,935 s each on 16 vCPUs (AMD EPYC)."]}